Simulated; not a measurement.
{"material": "amorphous SiO₂/largely crystalline HfO₂ with an oxide layer of 75% Ac and 25% Gd", "family": "dipole layers between amorphous silica and largely crystalline hafnia", "design": {"dopant": "Gd", "codopant": "Ac", "share": 75}, "added_cations_1e14_per_cm2": {"Ac": 5.44, "Gd": 1.81}, "method": "Learned potentials made this structure. NEP89 quenched the two films, and PET-MAD relaxed them, and then, with every mass set to 25 u, melted the middle of the stack at 5000 K, held it at 3200 K for 4.5 ps, cooled it to 1400 K in 9 ps and then to 100 K, and relaxed it. r²SCAN in VASP at 420 eV (PAW, Γ point, dipole correction) then relaxed it for up to 12 steps, towards 0.12 eV/Å. Atoms tagged 0 stayed where the potentials put them, and those tagged 2 moved as one body. A threshold shift is the vacuum step of a blank, which is the same stack with a layer of HfO₂, less this stack's. The learned potential is poor for open 4f shells, so it melted Y in place of Gd, and only the DFT relaxation tells the two apart. There Gd is trivalent, with its 4f electrons held in the core, so their levels are left out of the gap. Our DFT code has no PAW file of Eu, Gd or Yb with 4f in the core, so VASP calculated these cells. The undoped ones are our DFT code's.", "check_against_measurements": "This method missed its check: for six elements, differences between mean shifts were 0.32 V off, where 0.25 was allowed and predicting no change gives 0.44. That supports a large change's direction, and not its size. The other quantities are unchecked. No measured shift was compared for Ac. Measured with Gd alone, in other stacks: about −0.35 V from a cap of unknown dose, though +0.11 V without the gate's silicon overlayer (Caraveo-Frescas et al., Applied Physics Letters, 2012).", "limits": "There is no silicon channel, gate metal or fixed charge, and the layer was put at the interface by hand. The potentials have no explicit long-range electrostatics. PET-MAD's energies favour large dipoles more than r²SCAN's do, so it probably exaggerates differences between layers. The slab's free faces can set its gap. The melt's height is fixed by an assumed volume for each oxide, which the added thickness mostly repeats.", "note": "This is one small glass. Its step scatters from glass to glass by 0.6 to 1.2 V, depending on the layer, so only the mean of many is a prediction. A state's shares are of its weight inside VASP's PAW spheres, and another division would give other shares.", "zero_of_the_shifts": "The blank only adds HfO₂ to HfO₂, which should shift nothing, yet its vacuum step lies 0.26 ± 0.05 V from that of the stack with no layer, for an unknown cause. So the zero of these shifts is unsure by about that much, and those from the blank were mostly more negative than the measured ones.", "threshold_shift_of_all_cells_V": {"mean": -0.62, "standard_error": 0.065, "cells": 128, "mean_from_the_stack_with_no_layer": -0.355}, "r2SCAN": {"vacuum_step_hafnia_less_silica_eV": -0.118, "slab_gap_eV": 4.041, "highest_filled_state_shares": {"O": 0.95, "Si": 0.0, "Hf": 0.05, "Ac": 0.0, "Gd": 0.0}, "lowest_empty_state_shares": {"O": 0.45, "Si": 0.39, "Hf": 0.02, "Ac": 0.08, "Gd": 0.05}, "threshold_shift_V": -0.847, "largest_force_left_eV_per_angstrom": 0.243, "dopants": {"Ac": {"effective_coordination_number": 6.18, "oxygen_bond_angstrom": 2.554, "share_of_its_oxygens_on_Si": 0.38, "share_of_its_oxygens_on_Hf": 0.65}, "Gd": {"effective_coordination_number": 4.55, "oxygen_bond_angstrom": 2.233, "share_of_its_oxygens_on_Si": 1.0, "share_of_its_oxygens_on_Hf": 0.0}}, "Si_O_Si_bridges": 41, "oxygens_on_one_Si": 14, "O_O_bonds": 0}, "HSE06_on_that_structure": {"slab_gap_eV": 4.976}, "structure_from_the_learned_potentials": {"cell_angstrom": [10.5, 10.5, 30.0], "elements": "O Si Si Si O O O Si O O O O O O O Si O O Si Si O O Si O O Si O O Si O Si O Si O Si O O O Si O O O O O Si Si O O O Si O O O O Si O O Si O O O O O Si O Si O Si Si Si O O O O Hf O O O Hf Hf O Hf O Hf Hf O O Hf O O O O Hf O O O O Hf Hf O O O Hf O O Hf O O O O Hf O Hf Hf O O Hf Hf Hf O O O O O O O O O Hf O O Hf Hf Hf Hf O O O O Hf O O O O O Ac O O Ac O Ac Ac O O Gd O O O Gd Ac O O Ac O", "tags": "00010101100101010011101101110001011110000001000010010101011110101100010112121211111222221212111212222222112122211212121121221211112122121122211111111111111111111111", "positions_angstrom": [[7.743, 0.365, 5.77], [9.655, 6.299, 8.388], [7.18, 1.645, 6.645], [8.946, 6.826, 11.514], [1.966, 5.513, 5.972], [2.8, 3.832, 9.973], [10.245, 7.582, 7.603], [2.733, 9.486, 10.467], [1.554, 10.418, 11.165], [6.762, 8.245, 5.575], [7.498, 1.3, 8.223], [9.584, 0.626, 10.387], [8.402, 5.485, 7.738], [5.954, 0.005, 12.773], [0.429, 5.288, 8.31], [8.83, 1.683, 13.982], [3.124, 0.401, 6.996], [3.268, 7.054, 7.734], [2.321, 8.056, 15.017], [2.265, 3.39, 11.424], [7.596, 6.055, 12.099], [9.973, 4.476, 6.018], [4.473, 7.196, 11.223], [4.878, 6.278, 12.485], [5.882, 6.712, 7.563], [1.031, 5.786, 13.134], [5.634, 8.318, 11.226], [6.867, 10.327, 10.394], [1.796, 0.036, 7.866], [5.55, 1.588, 6.445], [4.544, 6.226, 8.321], [3.04, 8.021, 11.128], [3.195, 3.532, 8.412], [9.186, 6.616, 9.91], [0.263, 3.585, 15.245], [7.804, 2.123, 12.842], [10.278, 6.249, 12.253], [1.057, 1.199, 8.76], [6.973, 10.341, 8.772], [4.412, 6.795, 5.436], [4.245, 4.676, 7.938], [9.366, 8.758, 5.584], [4.045, 2.17, 8.521], [3.242, 2.481, 12.372], [7.913, 9.271, 6.164], [8.308, 4.665, 6.341], [7.144, 5.593, 5.537], [2.264, 9.379, 8.912], [1.36, 2.463, 14.976], [2.872, 6.86, 6.156], [5.365, 10.351, 8.414], [4.634, 6.313, 9.906], [7.734, 9.245, 7.813], [4.08, 10.37, 10.814], [6.051, 6.814, 5.951], [0.954, 2.414, 11.193], [7.751, 3.126, 6.315], [5.54, 9.91, 11.353], [9.278, 2.85, 15.019], [1.936, 6.952, 13.779], [2.198, 9.569, 14.391], [1.903, 3.441, 7.4], [8.824, 8.362, 11.885], [0.908, 4.65, 6.878], [1.903, 4.731, 12.264], [6.4, 6.256, 13.229], [0.64, 10.018, 6.895], [0.274, 8.526, 6.404], [4.538, 0.976, 7.563], [0.584, 1.073, 10.314], [1.712, 7.989, 5.766], [10.103, 0.951, 13.277], [6.63, 3.809, 17.145], [2.116, 5.808, 22.743], [9.908, 2.345, 20.407], [10.09, 2.313, 22.536], [8.175, 0.442, 14.832], [2.117, 9.309, 22.746], [4.5, 2.327, 20.517], [4.567, 5.834, 20.403], [8.54, 9.515, 18.684], [9.897, 5.786, 20.373], [3.404, 7.549, 20.744], [3.583, 9.307, 24.143], [6.247, 0.564, 23.041], [7.362, 2.316, 22.744], [4.835, 5.814, 22.559], [6.247, 7.562, 23.042], [3.414, 0.578, 20.779], [4.878, 0.561, 24.516], [5.086, 1.48, 15.287], [7.693, 4.064, 24.56], [9.845, 9.346, 20.402], [5.986, 4.124, 20.879], [0.693, 4.06, 20.715], [7.36, 9.314, 22.746], [3.492, 1.842, 18.489], [3.583, 2.307, 24.143], [8.84, 2.313, 24.124], [10.132, 7.563, 24.491], [7.692, 0.566, 24.559], [10.088, 5.812, 22.536], [3.582, 5.808, 24.141], [4.834, 9.313, 22.56], [0.755, 7.579, 20.86], [2.068, 0.468, 19.288], [2.435, 7.557, 24.56], [8.74, 7.594, 20.449], [2.435, 4.058, 24.559], [4.878, 7.559, 24.516], [1.003, 0.558, 23.024], [5.983, 5.862, 18.91], [2.042, 7.648, 19.213], [1.003, 4.058, 23.021], [8.516, 5.734, 18.707], [2.434, 0.557, 24.564], [7.233, 4.084, 19.177], [8.84, 5.812, 24.124], [5.209, 2.377, 17.113], [3.504, 4.046, 20.323], [10.133, 4.059, 24.492], [0.715, 9.377, 18.866], [10.13, 0.562, 24.492], [4.878, 4.061, 24.518], [5.957, 7.552, 20.858], [4.836, 2.314, 22.56], [5.919, 0.511, 20.931], [6.837, 0.736, 17.252], [4.582, 9.26, 20.49], [0.584, 6.198, 18.69], [2.118, 2.306, 22.746], [7.224, 7.621, 19.061], [1.002, 7.559, 23.022], [8.839, 9.312, 24.124], [7.136, 0.509, 19.316], [7.362, 5.813, 22.744], [1.216, 7.72, 16.19], [5.94, 2.311, 19.116], [7.693, 7.562, 24.558], [6.247, 4.063, 23.042], [10.088, 9.312, 22.536], [8.482, 2.287, 18.804], [0.76, 0.564, 20.898], [8.722, 0.581, 20.665], [3.357, 6.191, 18.599], [9.338, 0.945, 17.051], [3.232, 9.317, 18.873], [5.965, 9.283, 18.994], [6.055, 9.571, 15.396], [3.866, 7.838, 15.527], [5.522, 2.73, 13.374], [2.092, 4.046, 18.28], [7.248, 7.564, 17.011], [8.71, 4.062, 20.606], [8.497, 10.369, 12.002], [0.617, 1.868, 18.686], [6.596, 7.522, 14.197], [6.215, 4.92, 14.154], [1.768, 0.92, 13.448], [5.267, 5.925, 16.412], [3.975, 3.892, 16.646], [0.328, 4.975, 14.392], [9.72, 6.5, 16.674], [0.108, 4.15, 16.739]]}, "structure_after_r2SCAN": {"cell_angstrom": [10.5, 10.5, 30.0], "elements": "O Si Si Si O O O Si O O O O O O O Si O O Si Si O O Si O O Si O O Si O Si O Si O Si O O O Si O O O O O Si Si O O O Si O O O O Si O O Si O O O O O Si O Si O Si Si Si O O O O Hf O O O Hf Hf O Hf O Hf Hf O O Hf O O O O Hf O O O O Hf Hf O O O Hf O O Hf O O O O Hf O Hf Hf O O Hf Hf Hf O O O O O O O O O Hf O O Hf Hf Hf Hf O O O O Hf O O O O O Ac O O Ac O Ac Ac O O Gd O O O Gd Ac O O Ac O", "tags": "00010101100101010011101101110001011110000001000010010101011110101100010112121211111222221212111212222222112122211212121121221211112122121122211111111111111111111111", "positions_angstrom": [[7.743, 0.365, 5.77], [9.655, 6.299, 8.388], [7.18, 1.645, 6.645], [8.921, 6.853, 11.49], [1.966, 5.513, 5.972], [2.813, 3.871, 9.952], [10.245, 7.582, 7.603], [2.699, 9.532, 10.478], [1.529, 10.483, 11.152], [6.762, 8.245, 5.575], [7.498, 1.3, 8.223], [9.548, 0.69, 10.404], [8.402, 5.485, 7.738], [5.954, 0.061, 12.724], [0.429, 5.288, 8.31], [8.857, 1.645, 14.078], [3.124, 0.401, 6.996], [3.268, 7.054, 7.734], [2.298, 8.07, 15.125], [2.216, 3.465, 11.398], [7.54, 6.109, 11.997], [9.973, 4.476, 6.018], [4.423, 7.23, 11.22], [4.831, 6.303, 12.462], [5.882, 6.712, 7.563], [0.951, 5.75, 13.152], [5.58, 8.356, 11.193], [6.862, 10.328, 10.377], [1.796, 0.036, 7.866], [5.55, 1.588, 6.445], [4.544, 6.226, 8.321], [2.989, 8.065, 11.152], [3.195, 3.532, 8.412], [9.202, 6.603, 9.896], [0.224, 3.528, 15.298], [7.795, 2.146, 13.006], [10.219, 6.287, 12.287], [1.057, 1.199, 8.76], [6.973, 10.341, 8.772], [4.412, 6.795, 5.436], [4.245, 4.676, 7.938], [9.366, 8.758, 5.584], [4.045, 2.17, 8.521], [3.152, 2.548, 12.367], [7.913, 9.271, 6.164], [8.308, 4.665, 6.341], [7.144, 5.593, 5.537], [2.264, 9.379, 8.912], [1.346, 2.396, 15.156], [2.872, 6.86, 6.156], [5.365, 10.351, 8.414], [4.604, 6.354, 9.896], [7.734, 9.245, 7.813], [4.057, 10.415, 10.795], [6.051, 6.814, 5.951], [0.901, 2.529, 11.094], [7.751, 3.126, 6.315], [5.522, 9.945, 11.326], [9.275, 2.716, 15.224], [1.725, 6.89, 14.009], [2.013, 9.541, 14.464], [1.903, 3.441, 7.4], [8.839, 8.405, 11.79], [0.908, 4.65, 6.878], [1.9, 4.858, 12.178], [6.38, 6.286, 13.166], [0.64, 10.018, 6.895], [0.274, 8.526, 6.404], [4.538, 0.976, 7.563], [0.549, 1.134, 10.318], [1.712, 7.989, 5.766], [10.167, 1.087, 13.265], [6.672, 3.877, 17.041], [2.172, 5.884, 22.567], [9.971, 2.401, 20.242], [10.145, 2.389, 22.36], [8.341, 0.25, 14.776], [2.173, 9.385, 22.57], [4.585, 2.39, 20.363], [4.617, 5.909, 20.237], [8.578, 9.509, 18.604], [9.962, 5.836, 20.227], [3.467, 7.62, 20.501], [3.639, 9.383, 23.967], [6.303, 0.64, 22.865], [7.418, 2.391, 22.568], [4.891, 5.889, 22.383], [6.303, 7.638, 22.866], [3.493, 0.639, 20.653], [4.934, 0.637, 24.34], [5.046, 1.456, 15.229], [7.749, 4.14, 24.384], [9.927, 9.385, 20.263], [6.066, 4.182, 20.726], [0.759, 4.12, 20.587], [7.416, 9.39, 22.57], [3.6, 1.904, 18.39], [3.639, 2.383, 23.967], [8.896, 2.388, 23.948], [10.188, 7.639, 24.315], [7.747, 0.641, 24.383], [10.144, 5.888, 22.36], [3.638, 5.883, 23.965], [4.89, 9.389, 22.384], [0.846, 7.715, 20.66], [2.157, 0.548, 19.171], [2.491, 7.633, 24.383], [8.812, 7.636, 20.343], [2.491, 4.134, 24.383], [4.934, 7.635, 24.34], [1.059, 0.634, 22.848], [6.06, 5.92, 18.794], [2.093, 7.716, 18.92], [1.059, 4.133, 22.845], [8.574, 5.81, 18.596], [2.49, 0.633, 24.388], [7.304, 4.13, 19.022], [8.896, 5.887, 23.948], [5.281, 2.409, 17.01], [3.6, 4.118, 20.174], [10.189, 4.135, 24.316], [0.725, 9.554, 18.654], [10.186, 0.638, 24.316], [4.934, 4.137, 24.341], [6.016, 7.624, 20.718], [4.892, 2.39, 22.384], [5.987, 0.593, 20.778], [6.886, 0.781, 17.142], [4.626, 9.323, 20.323], [0.646, 6.23, 18.596], [2.173, 2.382, 22.569], [7.29, 7.68, 18.974], [1.058, 7.634, 22.845], [8.894, 9.388, 23.948], [7.211, 0.586, 19.174], [7.418, 5.889, 22.568], [1.396, 7.803, 16.481], [6.042, 2.377, 18.992], [7.749, 7.638, 24.382], [6.303, 4.139, 22.866], [10.144, 9.388, 22.36], [8.582, 2.29, 18.655], [0.839, 0.624, 20.754], [8.812, 0.629, 20.515], [3.433, 6.247, 18.412], [9.601, 0.697, 17.05], [3.275, 9.412, 18.706], [6.022, 9.344, 18.861], [6.086, 9.588, 15.437], [3.881, 7.9, 15.435], [5.489, 2.764, 13.334], [2.17, 4.088, 18.148], [7.325, 7.623, 16.921], [8.789, 4.106, 20.425], [8.461, 10.411, 12.072], [0.729, 1.947, 18.566], [6.593, 7.551, 14.117], [6.234, 4.939, 14.067], [1.817, 0.955, 13.538], [5.312, 5.957, 16.328], [4.049, 3.892, 16.481], [0.238, 4.733, 14.219], [9.737, 6.551, 16.593], [0.146, 4.291, 16.696]]}, "run_times": ["melt and quench of 2 cells with the learned potential PET-MAD, 64 runs (164 atoms): 2,941 to 5,178 s each on 4 vCPUs (AMD EPYC, Intel Xeon).", "r²SCAN relaxation in VASP, 128 runs (164 atoms): 1,108 to 4,688 s each on 16 vCPUs (AMD EPYC, Intel Xeon).", "HSE06 single point in VASP, 4 runs (164 atoms): 1,620 to 2,258 s each on 16 vCPUs (AMD EPYC, Intel Xeon)."]}